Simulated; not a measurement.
{"formula": "La2Pd9Sn4", "space_group": "P-3m1", "property": "optical response and colour of a metal", "method": {"name": "r²SCAN", "program": "dft", "known_error": "In our tests on 21 metals, its reflectance near 633 nm missed the measured one by 4 percentage points in the median, but by 19 to 28 in copper, TiN and AuAl₂, and in an earlier test by 38 in VN."}, "notes": ["The spectrum is that of independent particles, without local fields or spin–orbit coupling. The free electrons' damping isn't calculated, but taken as 0.1 eV. The transitions between bands are smeared by 0.1 eV, and their lifetimes, which would smooth peaks and dips, are left out.", "A reflectance is a flat surface's at normal incidence, and the colour is that of its mirror reflection in daylight. They and ε are means over polarisations. The film is free-standing and has that mean ε, and the sunlight is AM1.5G. The sphere is far smaller than the wavelength, and a value for a range is a mean over photon energy.", "r²SCAN misplaces the f levels of La, so the transitions from or to them are unreliable.", "The lowest plasmon is taken as the first energy at which ε₁ rises through zero with an ε₂ under 2, or under 5 if that zero is sharp. The strongest peak of energy loss can lie far higher. Over 8 eV ε₁ often grazes zero, so the plasmon can be many eV wide, and another zero could have counted. Its energy hasn't been tested against measurement."], "structure": {"cell": {"a": 4.541, "c": 16.794}, "sites": [["La", "2d", "1/3", "2/3", 0.2529], ["Pd", "1a", 0, 0, 0], ["Pd", "2c", 0, 0, 0.1624], ["Pd", "2c", 0, 0, 0.3564], ["Pd", "2d", "1/3", "2/3", 0.0611], ["Pd", "2d", "1/3", "2/3", 0.4453], ["Sn", "2d", "1/3", "2/3", 0.6023], ["Sn", "2d", "1/3", "2/3", 0.8967]], "relaxed_in": "r²SCAN", "starting_structure": "a calculated one from the Alexandria database"}, "values": {"unscreened_plasma_energy_of_free_electrons_eV": 4.17, "least_unscreened_plasma_energy_over_polarisations_eV": 2.55, "polarisation_of_plasmon_and_onset": "across c", "lowest_plasmon_eV": 12.01, "interband_onset_eV": null, "reflectance_percent": {"450 nm": 38, "550 nm": 44, "633 nm": 60, "650 nm": 62}, "permittivity_at_633_nm": {"ε1": -6.3, "ε2": 8.4}, "interband_ε2": {"0.5 eV": 88, "0.75 eV": 47, "1 eV": 42, "1.25 eV": 24, "1.5 eV": 14, "2 eV": 8.0, "3 eV": 8.6, "5 eV": 6.6}, "plasmonic_quality_−ε1/ε2_at_633_nm": 0.75, "colour_CIELAB": {"L*": 74, "a*": 9, "b*": 9, "C*": 13}, "sunlight_absorbed_by_an_opaque_piece_percent": 37, "daylight_through_a_10_nm_film_percent": 46, "width_of_hyperbolic_range_eV": 0.0, "absorption_of_a_small_sphere_in_water_um2_per_um3": {"400 to 700 nm": 27, "700 to 1350 nm": 5.1}, "mean_interband_ε2_from_800_to_2500_nm": 39}, "ground_state": {"method": "r²SCAN", "program": "dft", "energy_above_hull_meV_per_atom": 98, "magnetic_order": "none"}, "notes_on_the_results": {"notes": ["The free electrons' plasma energy is 4.17 eV (4.8 across c and 2.5 along c). The plasmon is given for light polarised across c, where the crystal conducts best. That polarisation's ε₁ first rises through zero at 2.67 eV, but with an ε₂ of 8.4 that is too damped to count as a plasmon. The lowest zero that is sharp, or has little loss, is the plasmon at 12.01 eV.", "For light polarised across c, the ε₂ of the transitions between bands is already over 1 at 0.3 eV, the lowest energy that is looked at, so no onset is given. A clear window, in which it stays under 1 just above the plasmon, is looked for only where the plasmon lies under 5 eV.", "The absorption of a small sphere of it in water has no strong, clear peak between 0.5 and 5 eV, but rises to 63 μm² per μm³ by 5 eV. The sphere's plasmon needs ε₁ near −3.5 and a small ε₂.", "From 4.18 eV to 6.53 eV, ε₁ is negative for one polarisation and positive for another, and that is the widest of several such stretches. But to count as hyperbolic it has to be larger in size than ε₂ in both, and no such range is 0.05 eV wide. Within that stretch it comes nearest at 4.41 eV, where ε is −1.3 + 8.2i across c and 1.0 + 6.4i along c."]}, "run_times": {"this_property": ["r²SCAN single point with independent-particle optics (15 atoms, 225 k-points, 278 bands, k·p interpolation between the k-points): 4.9 min on 4 vCPUs (Intel Xeon)."]}}